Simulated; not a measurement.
{"formula": "SrYb2SbBr3", "space_group": "P4/mmm", "property": "orbital make-up of the electronic states", "method": {"name": "r²SCAN+rVV10, with Löwdin's projections of the states", "program": "our DFT code", "known_error": "In our tests on 61 crystals, our DFT code and VASP agreed within 0.05 eV on a centre and 1 point on a share nine times in ten, but another choice of orbitals often changes a share by 10 to 60% of itself, and typically moves a centre by 0.1 eV, or by 0.3 for an early metal's d and 0.7 for a metal's p."}, "notes": ["Our DFT code projects the states on free atoms' orbitals, made orthogonal by Löwdin's method, and our own script averages over energy, so counts and shares are approximate.", "A shell's centre is the mean energy of the middle 80% of its filled states, over all its element's atoms, and its marks are the means around their 10% and 90% points. Its count includes its share of the bonds, so a formally empty shell has one too.", "Energies are from the valence-band top, and states are counted down to −12 eV, or −17 for Yb 5d, Sb 5s, Sb 5p and Br 4p. A shell may have gaps between its marks, so its centre is a mean and needn't be a level. Weight in a distant band can pull a mark far out, and the centre too.", "The shares of the highest filled and the lowest empty state are means over any states that are degenerate with them. Those within 0.3 eV can differ, since a flatter band nearby can outweigh that state.", "The rest of the states lies in shells that aren't named, such as most elements' outer s, or in no orbital, as between the atoms. Most metals' empty p shells aren't projected on, so their neighbours' counts and shares take in part of that weight.", "The empty d shell of Sr is projected on for the shares, and not for the counts.", "The d shells of Sr and Yb are wide enough to take in part of the neighbours' states, so their weight in the filled states can be too high.", "These states are calculated without spin–orbit coupling, which would split Br 4p, Sb 5p and Yb 4f, and could mix or swap the make-up of the band edges.", "The remaining notes are on the crystal's structure and ground state.", "r²SCAN binds trivalent Yb too weakly, by about 0.6 eV for each Yb atom beyond its usual error, and divalent YbCl₂ by 0.4, in our tests against measurement.", "r²SCAN puts ytterbium's filled 4f states too high, so the real gap may be much wider than r²SCAN's.", "With spin–orbit coupling a gap in r²SCAN+rVV10 is usually too narrow, so it needn't be nearer the real one than the gap without."], "values": {"filled_shells": {"Yb 5d": {"electrons_per_atom": 1.2, "centre_eV": -4.51, "lower_mark_eV": null, "upper_mark_eV": -1.8}, "Yb 4f": {"electrons_per_atom": 13.9, "centre_eV": -0.18, "lower_mark_eV": -0.2, "upper_mark_eV": -0.1}, "Sb 5s": {"electrons_per_atom": 1.4, "centre_eV": -9.63, "lower_mark_eV": -9.8, "upper_mark_eV": -8.8}, "Sb 5p": {"electrons_per_atom": 4.3, "centre_eV": -2.61, "lower_mark_eV": -3.4, "upper_mark_eV": -2.0}, "Br 4p": {"electrons_per_atom": 5.5, "centre_eV": -5.45, "lower_mark_eV": -6.2, "upper_mark_eV": -4.6}}, "shares_within_0.3_eV_of_the_valence_band_top_percent": {"Yb 4f": 99}, "shares_within_0.3_eV_of_the_conduction_band_bottom_percent": {"Yb 5d": 66, "Sr 4d": 26, "Yb 4f": 3, "Sb 5p": 1, "Br 4p": 1, "the rest": 3}, "shares_of_the_highest_filled_state_percent": {"Yb 4f": 90, "Sb 5p": 8, "Br 4p": 1}, "shares_of_the_lowest_empty_state_percent": {"Yb 5d": 85, "Sr 4d": 13, "the rest": 2}}, "structure": {"cell": {"a": 6.088, "c": 6.242}, "sites": [["Sr", "1a", 0, 0, 0], ["Yb", "2e", 0, 0.5, 0.5], ["Sb", "1b", 0, 0, 0.5], ["Br", "1d", 0.5, 0.5, 0.5], ["Br", "2f", 0, 0.5, 0]], "relaxed_in": "r²SCAN+rVV10", "starting_structure": "a calculated one from the Open Quantum Materials Database"}, "ground_state": {"method": "r²SCAN+rVV10", "program": "our DFT code", "energy_above_hull_meV_per_atom": 81, "magnetic_order": "none"}, "notes_on_the_results": {"notes": ["Part of Yb 5d lies far down, among the s bands, which pull its lower mark down to −8.6 eV, so that isn't given as a value.", "The remaining notes are on the crystal's structure and ground state.", "Spin–orbit coupling takes the ground state's density of states at the Fermi level from 0.00 to 5.14 per eV per atom."]}, "run_times": {"this_property": ["Our DFT code, r²SCAN+rVV10 single point with density of states, 2 runs (7 atoms, 5×5×5 k-mesh, 9×9×9 k-mesh for the density of states): 11 to 21 s each on 16 vCPUs (Intel Xeon).", "Of these, the runs added for the analysis of the shells (methods run: r²SCAN+rVV10) used 2.9 vCPU-minutes.", "Of these, the runs added for the analysis of the band edges (methods run: r²SCAN+rVV10) used 5.6 vCPU-minutes.", "A calculation may also rest on runs that weren't added for it."]}}